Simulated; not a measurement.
{"series": "The size of Co on a site of Ta in metals", "what_changes": "the host", "about": "These values are gathered from the members' own records, and the series may have further members that aren't given here. A pair of members is compared in the methods that have both. The methods disagree on it if two put it in opposite orders, each by more than any stated margin, and it's otherwise too close to tell if one is within that margin. Signs are counted likewise. A percentage is null where the mean size is within the margin. Agreement between methods doesn't show that they're right.", "quantities": [{"quantity": "the relaxation volume, in Å³", "methods_and_checks": ["Plane-wave PAW DFT, from supercells' stresses, with each method on its own lattice. On about 4×4×4 k-points the main method (PBEsol, or RPBE in Fe, Co and Ni) missed 63 measured volumes of solutes and vacancies in elemental metals by just over 25% of their mean size on average, with every clear sign right, which narrowly fails a mark that was set beforehand. It was worst in iron and for both vacancies that were checked, whose contractions came out about twice the measured ones. No compound was checked. The series' departures from straight lines depend on the k-mesh, and are unsure."], "members": [{"member": "WC-type TaN", "PBEsol": -2.9, "r²SCAN": -2.4, "RPBE": -2.6}, {"member": "rock-salt TaC", "PBEsol": -2.4, "r²SCAN": -1.9, "RPBE": -2.0}], "agreement": {"margin": 0.7, "all methods": {"on_each_member's_sign": {"agree": 2, "disagree": 0}, "on_each_pair's_order": {"agree": 0, "disagree": 0, "too_close_to_tell": 1}}, "r²SCAN against PBEsol": {"on_each_member's_sign": {"agree": 2, "disagree": 0}, "on_each_pair's_order": {"agree": 0, "disagree": 0, "too_close_to_tell": 1}, "mean_difference": 0.5, "mean_absolute_difference_as_percent_of_the_mean_size": 18.9, "mean_absolute_difference_in_changes_between_members_as_percent_of_their_mean_size": null}, "RPBE against PBEsol": {"on_each_member's_sign": {"agree": 2, "disagree": 0}, "on_each_pair's_order": {"agree": 0, "disagree": 0, "too_close_to_tell": 1}, "mean_difference": 0.35, "mean_absolute_difference_as_percent_of_the_mean_size": 13.2, "mean_absolute_difference_in_changes_between_members_as_percent_of_their_mean_size": null}}}]}